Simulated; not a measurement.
{"formula": "Rb2SnBr6", "space_group": "Fm-3m", "property": "spin–orbit splittings at the band edges", "method": {"name": "r²SCAN with spin–orbit coupling", "program": "dft", "known_error": "In our tests on 11 semiconductors with no atom heavier than tellurium, r²SCAN's split-off energies were typically 5% under the measured ones (in Carrier and Wei, arXiv:cond-mat/0403409), while its gaps are usually too narrow, and its spin splittings have had only one test against measurement (Sakano et al., arXiv:1205.3005)."}, "notes": ["The bands, and so the gap, were made self-consistent with spin–orbit coupling, with no atom moved.", "The crystal has an inversion, which with time reversal keeps every level twofold, so no band's spins are split.", "The remaining notes are on the crystal's structure and ground state.", "The gap of a halide in r²SCAN+rVV10 is typically 25 to 35% too narrow, by our tests."], "structure": {"cell": {"a": 10.588}, "sites": [["Rb", "8c", 0.25, 0.25, 0.25], ["Sn", "4a", 0, 0, 0], ["Br", "24e", 0.2468, 0, 0]], "relaxed_in": "r²SCAN+rVV10", "starting_structure": "a calculated one from the Materials Project"}, "values": {"r²SCAN_gap_without_the_coupling_eV": 1.58, "r²SCAN_gap_with_the_coupling_eV": 1.49, "valence_top_at": "Γ", "conduction_bottom_at": "Γ", "valence_split_off_energy_eV": 0.32, "valence_spin_splitting_meV": 0, "valence_spin_splitting_coefficient_α_eV_Å": 0, "conduction_spin_splitting_meV": 0, "conduction_spin_splitting_coefficient_α_eV_Å": 0}, "ground_state": {"method": "r²SCAN+rVV10", "program": "dft", "energy_above_hull_meV_per_atom": 0, "magnetic_order": "none"}, "notes_on_the_results": {"notes": ["Without the coupling, the valence edge at Γ is a threefold level. With it, the edge there is fourfold, counting spins, and a twofold level lies 317 meV lower, which is the split-off energy.", "Without the coupling, the conduction edge isn't a threefold level that lies clear of the other bands, so it gets no split-off energy."]}, "run_times": {"this_property": ["r²SCAN single point, 2 runs (9 atoms): 6 s (3×3×3 k-mesh) and 6 s (5×5×5 k-mesh) on 4 vCPUs (AMD EPYC).", "r²SCAN single point with band energies, 2 runs (9 atoms, 3×3×3 k-mesh): 4 s (bands at 2 k-points) and 7 s (bands at 20 k-points) on 4 vCPUs (AMD EPYC).", "r²SCAN+SOC single point with band energies (9 atoms, 3×3×3 k-mesh, with a search for the band edges over many further k-points): 6 s on 16 vCPUs (AMD EPYC).", "Together these used 3.1 vCPU-minutes."]}}